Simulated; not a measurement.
{"material": "amorphous SiO₂/largely crystalline HfO₂ with an oxide layer of Ca", "family": "dipole layers between amorphous silica and largely crystalline hafnia", "design": {"dopant": "Ca", "codopant": null, "share": 50}, "added_cations_1e14_per_cm2": {"Ca": 7.26}, "method": "Learned potentials made this structure. NEP89 quenched the two films, and PET-MAD relaxed them, and then, with every mass set to 25 u, melted the middle of the stack at 5000 K, held it at 3200 K for 4.5 ps, cooled it to 1400 K in 9 ps and then to 100 K, and relaxed it. r²SCAN in our DFT code at 500 eV (PAW, Γ point, dipole correction) then relaxed it for up to 12 steps, towards 0.12 eV/Å. Atoms tagged 0 stayed where the potentials put them, and those tagged 2 moved as one body. The undoped stacks' and crystalline oxides' values were calculated beforehand in our DFT code, with the same PAW files. A threshold shift is the vacuum step of a blank, which is the same stack with a layer of HfO₂, less this stack's.", "check_against_measurements": {"summary": "This method missed its check against measured shifts twice. At first, against the stack with no layer, only three of La, Al, Y, Mg and Sc had the right sign, where four were asked. The blank was brought in after that, and Ti, Ta, Sr and three lanthanides were tried, the last with Y standing in for them in the melt. Differences between layers were then 0.32 V off (root mean square), where 0.25 was allowed and predicting no change gives 0.44. Against the blank, ten of the 11 shifts were too negative, and two of the three measured as positive weren't reproduced. The most negative shift was about twice the largest reported for it, and for the four new elements with negative measured shifts, differences were no better than predicting none. So the check supports a large change's direction, and not its size. Most measured doses are unknown, and two values are inferred from abstracts. The other elements, and the gap, thickness and energy, are unchecked.", "properties": {"threshold shift": {"bar": "missed, with differences between layers 0.32 V off, where 0.25 was allowed and predicting no change gives 0.44, and two of three measured positive shifts not reproduced", "least_change_taken_as_resolved": "0.75 V"}}}, "limits": "There is no silicon channel, gate metal or fixed charge, and the layer was put at the interface by hand. The potentials have no explicit long-range electrostatics. PET-MAD's energies favour large dipoles more than r²SCAN's do, so it probably exaggerates differences between layers. The slab's free faces can set its gap. The melt's height is fixed by an assumed volume for each oxide, which the added thickness mostly repeats.", "zero_of_the_shifts": "The blank only adds HfO₂ to HfO₂, which should shift nothing, yet its vacuum step lies 0.26 ± 0.05 V from that of the stack with no layer, for an unknown cause. So the zero of these shifts is unsure by about that much, and those from the blank were mostly more negative than the measured ones.", "cells": 128, "threshold_shift_V": {"mean": -0.842, "standard_error": 0.079}, "added_thickness_angstrom": {"mean": 2.055, "standard_error": 0.023}, "slab_gap_r2SCAN_plus_HSE06_opening_eV": {"mean": 4.898, "standard_error": 0.046}, "energy_per_cation_from_crystalline_oxide_eV": {"mean": -0.651, "standard_error": 0.03}, "single_cells_shifts_V": [-0.14, -0.95, -0.81, -1.21, -1.19, 0.81, -0.87, -0.27, -0.5, -2.13, -1.22, -0.32, -1.57, -0.31, -1.16, -0.55, -1.19, 0.48, -0.2, 0.07, -1.03, -1.07, -1.04, -0.38, -0.24, -0.01, -1.38, -1.35, -1.71, -1.89, -0.5, 0.74, -0.91, -0.93, 1.06, -1.32, -2.51, -1.1, -0.68, -1.4, -0.92, 0.03, -1.38, -1.12, -0.32, 1.33, -0.42, 0.3, 1.45, -1.61, -0.92, -2.07, -1.99, 0.42, -0.18, -0.88, -2.28, -1.56, -0.36, -1.26, -0.22, -0.66, -1.26, 0.01, -2.34, -0.97, -1.31, -0.95, -0.37, -2.43, -0.18, -0.34, 1.57, -0.14, -0.91, -1.52, -2.18, -0.79, -2.32, -1.62, -2.47, -0.35, -1.36, 0.66, -1.76, -0.37, -1.53, 0.31, -0.91, -1.52, 0.11, -0.82, -0.19, -1.08, -0.95, -0.69, -1.65, -0.95, -1.0, 0.16, -1.06, -2.1, -1.48, -1.33, -0.18, -0.94, -1.53, -0.21, -2.18, -0.8, -0.89, -0.92, -1.9, -1.71, 0.61, 0.59, -2.41, -1.19, 0.48, 0.6, -2.66, -1.22, 0.54, -0.75, -1.81, -1.11, -0.67, -1.73], "report": "Means over 128 cells, each ± its standard error. Learned potentials melted, quenched and relaxed them, and r²SCAN relaxed their middles further.\nThreshold shift from the blank: −0.84 ± 0.08 V. Single cells scatter by 0.89 V, with quartiles of −1.39, −0.93 and −0.26 V.\nThat is a dipole of −0.31 ± 0.03 D for each added cation, counted positive where the hafnia's side is positive.\nFrom the stack with no layer, the shift would be −0.58 ± 0.09 V. The check against measurements didn't settle which zero is better.\nFormal ionic charges on the same atoms, with no electronic screening, would give −0.99 ± 0.29 V from the blank.\nIn 4 of the cells, HSE06 at fixed atoms moves the shift by −0.02 ± 0.00 V. That isn't included.\nNo measured shift was compared for Ca.\nCa: effective coordination number 4.7, with Ca–O bonds of 2.34 Å. Of its oxygens, 56% also bind Si and 58% Hf. Its depths have a standard deviation of 2.2 Å.\nAgainst the stack with no layer, Si–O–Si bridges change by −2.6 ± 0.2 a cell, and oxygens on just one Si by +5.4 ± 0.4. Against the blank, whose HfO₂ itself opens about two bridges, they change by −0.6 ± 0.2 and +1.3 ± 0.4.\nThickness added to the stack with no layer: +2.06 ± 0.02 Å. The melt was held 2.06 Å taller, by an assumed 28.4 Å³ for each added cation with its oxygen, so this thickness mostly repeats an input.\nGap of the whole slab: 4.90 ± 0.05 eV, against 5.09 in the blank. It is r²SCAN's mean of 3.87 eV, plus the 1.02 eV that HSE06 adds in 4 of the cells.\nIn r²SCAN the highest filled state lies 94% on O, with 31% in the two unmelted outer layers. In r²SCAN the lowest empty state lies 51% on O, 34% on Hf, 9% on Si, 6% on Ca, with 60% in the two unmelted outer layers. A state's shares are as our DFT code divides it among the atoms, and another division would give other shares.\nEnergy to take in a cation from CaO (space group 225, relaxed in r²SCAN in VASP): −0.65 ± 0.03 eV. It includes what the fast quench leaves in the glass.\nr²SCAN's root mean square force on the melted atoms was 0.23 eV/Å before it relaxed them. The largest force left in a cell has a median of 0.10 eV/Å, and is at most 0.64.", "run_times": ["melt and quench of 2 cells with the learned potential PET-MAD, 64 runs (160 atoms): 2,224 to 5,007 s each on 4 vCPUs (AMD EPYC, Intel Xeon).", "r²SCAN relaxation in our DFT code, 128 runs (160 atoms): 94 to 841 s each on 16 vCPUs (AMD EPYC, Intel Xeon).", "HSE06 single point in our DFT code, 4 runs (160 atoms): 440 to 697 s each on 16 vCPUs (AMD EPYC, Intel Xeon)."]}